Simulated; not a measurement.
{"formula": "NiIn(BO3)2", "space_group": "P-1", "property": "surface energy and band edges", "of": {"face": "(0 1 0)", "terminations": ["half a plane of O, with half a plane of B at 0.09 Å and O at 0.93 Å beneath it as cut", "half a plane of B, with half a plane of O at 0.10 Å and O at 0.86 Å beneath it as cut"]}, "method": {"name": "r²SCAN+U (U = 2.4 eV on Ni) on a slab", "program": "dft"}, "notes": ["The cut isn't flat, but goes round some atoms.", "The slab's two sides differ, so its energy and stress are their means, and any pair of numbers is in the order of the terminations.", "The slab is bare and stoichiometric. A learned potential (PET-OMat) chose its cut and starting positions, from which r²SCAN+U relaxed it, with its middle held.", "The remaining notes are on the crystal's structure and ground state.", "In our tests on oxides, the gap in r²SCAN with a U missed measured ones by 0.5 eV on average, and was about as often too wide as too narrow.", "r²SCAN+U can choose the wrong magnetic order, or give one to a crystal that really has none.", "With a U, an order of the d orbitals can distort a crystal far more than it really does."], "caution": "Some of these results are doubtful; see the notes after them.", "structure": {"cell": {"a": 4.61, "b": 4.672, "c": 5.579, "alpha": 90.05, "beta": 113.81, "gamma": 118.19}, "sites": [["Ni", "1a", 0, 0, 0], ["In", "1g", 0, 0.5, 0.5], ["B", "2i", 0.4955, 0.7519, 0.2261], ["O", "2i", 0.2046, 0.966, 0.7706], ["O", "2i", 0.2102, 0.7757, 0.2311], ["O", "2i", 0.4862, 0.4578, 0.2432]], "relaxed_in": "r²SCAN+U (U = 2.4 eV on Ni)", "starting_structure": "a calculated one from the Alexandria database", "slab": {"atoms": 100, "thickness_A": 20.0, "surface_cell": {"a": 5.58, "b": 8.64, "gamma": 102.4}}}, "values": {"mean_surface_energy_J_per_m2": null, "ionisation_energy_eV": null, "electron_affinity_eV": null}, "ground_state": {"method": "r²SCAN+U", "program": "dft", "energy_above_hull_meV_per_atom": 58, "magnetic_order": "antiferromagnetic"}, "notes_on_the_results": {"notes": ["The slab, or the cell that it's set against, may not have kept the crystal's state of spins and orbitals, since the slab has under a quarter of that cell's gap. So its figures are unreliable, and none is given as a value.", "The cut breaks 6.4 In–O (2.19 to 2.20 Å), 6.4 Ni–O (1.91 to 2.11 Å) and 4.2 B–O (1.36 to 1.38 Å) bonds per nm², for the two new faces together.", "In the slab's middle, the orbitals that have a U started from the crystal's own filling. Near its faces they went on from a thinner slab's, which had started from that too. The free atoms were slightly shaken. Some or all of the outer Ni ions ended in another filling than the crystal's. The outer ions' other fillings weren't searched, and one may lie lower.", "The remaining notes are on the crystal's structure and ground state.", "The crystal's relaxation began in space group R-3 with 10 atoms in the primitive cell, and didn't keep that symmetry."], "on_the_method": {"known_error": "None applies, since it gives no value."}}, "run_times": {"this_property": ["The learned potential PET-OMat, first guess at the structure, which DFT may not use (20 atoms): 13 s on 4 vCPUs (Intel Xeon).", "The learned potential PET-OMat, screening and relaxations of candidate slabs, 4 runs: from 77 s (at most 96 atoms, 1 face) to 8.6 min (at most 96 atoms, 11 faces) on 16 vCPUs, summing to 19 min.", "r²SCAN+U relaxation in a fixed cell, 11 runs (spin-polarised): from 50 s (20 atoms, 156 k-points, 6 steps) to 21 min (100 atoms, 35 k-points, cell with vacuum, 12 steps) on 16 vCPUs (AMD EPYC), summing to 50 min.", "r²SCAN+U single point, 14 runs (spin-polarised): from 16 s (20 atoms, 156 k-points) to 14 min (100 atoms, 70 k-points, cell with vacuum) on 16 vCPUs (AMD EPYC), summing to 43 min.", "HSE06 single point with band energies (20 atoms, 48 k-points, bands at 2 k-points, spin-polarised): 57 s on 16 vCPUs (AMD EPYC).", "r²SCAN+U single point with band energies, 3 runs (spin-polarised): from 8 s (20 atoms, 48 k-points, bands at 1 k-point) to 6.7 min (120 atoms, 16 k-points, bands at 20 k-points, cell with vacuum) on 16 vCPUs (AMD EPYC), summing to 7.0 min.", "HSE06 single point, unfinished (60 atoms, 12 k-points, spin-polarised, cell with vacuum): 6.3 h on 16 vCPUs (AMD EPYC).", "HSE06 single point (80 atoms, 4 k-points, spin-polarised, cell with vacuum): 64 min on 32 vCPUs (AMD EPYC).", "Together these used 166 vCPU-hours.", "These runs were for 3 cuts of its faces together."]}}